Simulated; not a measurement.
{"formula": "Mg4Ag3Zn", "space_group": "R-3m", "property": "electric field gradients and quadrupole couplings", "method": {"name": "r²SCAN", "program": "dft", "known_error": "In our tests on 74 crystals, 83 quadrupole couplings of various elements lay typically 10% from the measured ones, and within 25% four times in five, though small ones can be far off."}, "notes": ["The gradients are for atoms at rest. Vzz is the tensor's principal value of largest size. A coupling is the size of eQVzz/h, for the isotope's tabulated quadrupole moment Q (Stone, IAEA, INDC(NDS)-0833, 2021). A site's number counts its element's sites in the structure's order."], "caution": "Some of these results are doubtful; see the notes after them.", "structure": {"cell": {"a": 4.657, "c": 22.828}, "sites": [["Mg", "6c", 0, 0, 0.1252], ["Mg", "6c", 0, 0, 0.3753], ["Ag", "3a", 0, 0, 0], ["Ag", "6c", 0, 0, 0.2502], ["Zn", "3b", 0, 0, 0.5]], "relaxed_in": "r²SCAN", "starting_structure": "a calculated one from the Alexandria database"}, "values": {"sites": {"Mg1": {"Vzz_1e21_V_per_m2": -0.18, "asymmetry": 0.0, "isotope": "25Mg", "quadrupole_coupling_size_MHz": 0.865, "highest_NQR_line_MHz": 0.259}, "Mg2": {"Vzz_1e21_V_per_m2": 0.16, "asymmetry": 0.0, "isotope": "25Mg", "quadrupole_coupling_size_MHz": 0.774, "highest_NQR_line_MHz": 0.232}, "Ag1": {"Vzz_1e21_V_per_m2": -0.22, "asymmetry": 0.0}, "Ag2": {"Vzz_1e21_V_per_m2": -0.03}, "Zn": {"Vzz_1e21_V_per_m2": 0.07, "asymmetry": 0.0, "Vzz_axis": "along c (towards a neighbouring Mg)", "isotope": "67Zn", "quadrupole_coupling_size_MHz": 0.196, "highest_NQR_line_MHz": 0.059}}}, "ground_state": {"method": "r²SCAN", "program": "dft", "energy_above_hull_meV_per_atom": 16, "magnetic_order": "none"}, "notes_on_the_results": {"notes": ["At Zn, a coarser mesh of k-points changes the gradient by 60%.", "At Mg1, Mg2, Ag1 and Ag2, a coarser mesh of k-points may change the gradient by up to a quarter, or by 0.04 × 10²¹ V/m² where it is small.", "At Ag2 the asymmetry comes out as 0.00. Only Vzz is given as a value, and it shows only that the gradient is near zero, since in a metal so small a one may be mostly the k-mesh's noise."]}, "run_times": {"this_property": ["r²SCAN single point with electric field gradients (8 atoms, 2,916 k-points): 16 s on 16 vCPUs (AMD EPYC).", "r²SCAN single point with electric field gradients (8 atoms, 1,372 k-points): 22 s on 4 vCPUs (AMD EPYC).", "Together these used 5.7 vCPU-minutes."]}}